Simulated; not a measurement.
{"formula": "SnSe", "space_group": "Pnma", "property": "relaxed structure and ground state", "method": {"name": "HSEsol", "program": "dft", "in_general": "The crystal is relaxed with density functional theory in a plane-wave PAW code, using HSEsol, a hybrid of PBEsol with a quarter of exact exchange at short range, with spin. DFT starts from a learned potential's guess (PET-MAD or PET-OMat) where that lies near the starting structure, and from the starting structure too where the guess goes far. A few collinear magnetic orders are tried wherever a moment survives, and the relaxation keeps the starting symmetry unless such an order lowers it. All this is at 0 K, for perfectly ordered crystals, without zero-point energy, spin–orbit coupling, a Hubbard U or long-range dispersion forces. Here r²SCAN relaxes each crystal first and searches its magnetic orders. HSEsol then relaxes it again on a coarser k-mesh, and its energy is corrected to the usual mesh by the change that r²SCAN shows between the two. In HSE06, where we tested it, that leaves an error of about 2 meV per atom in an insulator, and up to 20 in a metal. Where both functionals give a crystal no moments and a gap of over 0.15 eV, and r²SCAN shows that the coarser mesh displaces its structure, that is corrected in the same way.", "caveats": ["HSEsol keeps HSE06's screening length, which HSE06's authors chose partly by its agreement with 13 solids' measured band gaps, and this crystal may have been among them."]}, "structure": {"cell": {"a": 11.397, "b": 4.101, "c": 4.486}, "sites": [["Sn", "4c", 0.1173, 0.25, 0.1126], ["Se", "4c", 0.3545, 0.25, 0.0171]], "relaxed_in": "HSEsol", "starting_structure": "a calculated one from the Materials Project", "before_relaxation": {"space_group": "Pnma", "cell": {"a": 11.664, "b": 4.126, "c": 4.701}, "sites": [["Sn", "4c", 0.1188, 0.25, 0.1234], ["Se", "4c", 0.3514, 0.25, 0.0092]]}}, "values": {"volume_Å3_per_atom": 26.21, "density_g_per_cm3": 6.26, "formation_energy_eV_per_atom": -0.454, "band_gap_eV": 0.91, "least_direct_gap_eV": 1.11, "magnetic_order": "none"}, "notes_on_the_results": {"notes": ["Relaxed SnSe: space group Pnma, 8 atoms in the primitive cell, 26.21 Å³ per atom, 6.26 g/cm³", "Neighbours: Sn has 6 Se (3 at 2.74 to 2.76 and 3 at 3.38 to 3.42 Å) and 2 Sn at 3.52 Å. Se has 6 Sn (3 at 2.74 to 2.76 and 3 at 3.38 to 3.42 Å).", "The strongest bonds, judged by their lengths, form layers, and the shortest contact between those is Sn–Se at 3.42 Å.", "Formation energy: −0.454 eV per atom, from grey Sn (space group Fd-3m) and trigonal Se (space group P3_121).", "Magnetism: no moments.", "r²SCAN had relaxed the crystal to 28.29 Å³ per atom.", "Band gap (HSEsol): 0.91 eV, indirect, from a point near k = (0, 0, 0.44) to a point near k = (0, 0.33, 0). The least direct gap is 1.11 eV, at a point near k = (0, 0.31, 0). On this structure r²SCAN's gap is 0.82 eV, and its least direct gap is 1.02 eV. Here k is in the reciprocal axes of the conventional cell."]}, "run_times": {"this_calculation": ["r²SCAN single point, 5 runs (8 atoms): from 5 s (30 k-points) to 41 s (40 k-points, spin-polarised) on 4 vCPUs (Intel Xeon), summing to 2.1 min.", "r²SCAN relaxation, 2 runs (8 atoms): 61 s (40 k-points, 9 steps) and 83 s (30 k-points, 8 steps) on 4 vCPUs (Intel Xeon).", "r²SCAN relaxation, 2 runs (8 atoms): 28 s (168 k-points, 9 steps) and 3.0 min (256 k-points, 13 steps) on 16 vCPUs (Intel Xeon).", "HSEsol relaxation (8 atoms, 30 k-points, 9 steps): 13 min on 16 vCPUs (Intel Xeon).", "HSEsol single point (8 atoms, 30 k-points): 87 s on 16 vCPUs (Intel Xeon).", "r²SCAN single point with band energies, 5 runs (8 atoms, 50 k-points): from 8 s (bands at 10 k-points) to 41 s (bands at 91 k-points) on 4 vCPUs (Intel Xeon), summing to 1.7 min.", "HSEsol single point with band energies (8 atoms, 72 k-points, bands at 8 k-points): 5.5 min on 16 vCPUs (Intel Xeon).", "Together these used 6.6 vCPU-hours."]}}